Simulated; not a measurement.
{"series": "Sharp joins with Al4-terminated Al3Ni(011)", "what_changes": "the other conductor, and with it the match of the lattices", "about": "These values are gathered from the members' own records, and the series may have further members that aren't given here. A pair of members is compared in the methods that have both. The methods disagree on it if two put it in opposite orders, each by more than any stated margin, and it's otherwise too close to tell if one is within that margin. Signs are counted likewise. A percentage is null where the mean size is within the margin. Agreement between methods doesn't show that they're right.", "quantities": [{"quantity": "the specific resistance at 300 K, in fΩ m²", "methods_and_checks": ["Landauer transmission at zero bias between perfect leads, by plane-wave DFT, with every method on one structure. The value is 1/G − (1/G₁ + 1/G₂)/2, where G₁ and G₂ are the ballistic conductances of the two leads alone. This method missed its lab check. On sharp joins of 27 pairs of elemental metals, the main method differed from the resistances measured in cold, mostly sputtered multilayers by a factor of 1.8 on average, with 16 too high, and several off by over threefold. A magnet counted by a quarter of the sum of its two spins' resistances. Without the 4 pairs that mix most in those samples the mean factor was 1.6. Where two pairs' measurements differ by over 75%, it ordered them rightly 83% of the time. Through a layer of h-BN it was many orders of magnitude under the one measurement, whose transferred sheet may not have been in clean contact. We found no usable measurement for a conducting liner, a residue or a compound's join."], "members": [{"member": "Cu(111)", "note": "20:2 cells of Cu:Al3Ni, with their closest rows 7° apart and strains of up to 2.1%. Other forms, in r²SCAN: 1.25 (0.01 J/m² higher).", "r²SCAN": 1.26, "PBEsol": 1.19, "LAK": 1.29}, {"member": "Mo(110)", "note": "8:1 cells of Mo:Al3Ni, with their closest rows 12° apart and strains of up to 2.2%.", "r²SCAN": 3.45, "PBEsol": 3.3, "LAK": 3.56}], "agreement": {"margin": 0.02, "all methods": {"on_each_member's_sign": {"agree": 2, "disagree": 0}, "on_each_pair's_order": {"agree": 1, "disagree": 0}}, "PBEsol against r²SCAN": {"on_each_member's_sign": {"agree": 2, "disagree": 0}, "on_each_pair's_order": {"agree": 1, "disagree": 0}, "mean_difference": -0.11, "mean_absolute_difference_as_percent_of_the_mean_size": 4.7, "mean_absolute_difference_in_changes_between_members_as_percent_of_their_mean_size": 3.7}, "LAK against r²SCAN": {"on_each_member's_sign": {"agree": 2, "disagree": 0}, "on_each_pair's_order": {"agree": 1, "disagree": 0}, "mean_difference": 0.07, "mean_absolute_difference_as_percent_of_the_mean_size": 3.0, "mean_absolute_difference_in_changes_between_members_as_percent_of_their_mean_size": 3.7}}}, {"quantity": "the work of adhesion (the least, where several interfaces were parted), in J/m²", "methods_and_checks": ["Plane-wave DFT, at 0 K, with the other methods as single points. Works of adhesion missed our lab check, on 12 similar pairs, nearly all with Cu. Clean cells at 0 K differed from the measurements, most of which were made hot, by 99% of their size on average (10 too high)."], "members": [{"member": "Cu(111)", "note": "20:2 cells of Cu:Al3Ni, with their closest rows 7° apart and strains of up to 2.1%.", "r²SCAN": 2.61, "PBEsol": 2.76, "RPBE": 2.0}, {"member": "Mo(110)", "note": "8:1 cells of Mo:Al3Ni, with their closest rows 12° apart and strains of up to 2.2%.", "r²SCAN": 3.73, "PBEsol": 3.86, "RPBE": 3.16}], "agreement": {"margin": 0.05, "all methods": {"on_each_member's_sign": {"agree": 2, "disagree": 0}, "on_each_pair's_order": {"agree": 1, "disagree": 0}}, "PBEsol against r²SCAN": {"on_each_member's_sign": {"agree": 2, "disagree": 0}, "on_each_pair's_order": {"agree": 1, "disagree": 0}, "mean_difference": 0.14, "mean_absolute_difference_as_percent_of_the_mean_size": 4.4, "mean_absolute_difference_in_changes_between_members_as_percent_of_their_mean_size": 1.8}, "RPBE against r²SCAN": {"on_each_member's_sign": {"agree": 2, "disagree": 0}, "on_each_pair's_order": {"agree": 1, "disagree": 0}, "mean_difference": -0.59, "mean_absolute_difference_as_percent_of_the_mean_size": 18.6, "mean_absolute_difference_in_changes_between_members_as_percent_of_their_mean_size": 3.6}}}]}